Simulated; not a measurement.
{"formula": "MgIrIn2", "space_group": "Cmcm", "property": "plasma frequency and Fermi velocity", "method": {"name": "r²SCAN", "program": "The DFT code and BoltzTraP2 26.3.1", "known_error": "In our tests on 28 metals, its plasma frequencies missed the measured ones by 13% in the median and were mostly too high, most of all in the magnets Fe and FeSn, at 1.7 and 2.6 times the measured."}, "notes": ["BoltzTraP2 interpolated the bands from 10906 irreducible k-points. The sums over the Fermi surface are at 300 K, without spin–orbit coupling. The plasma frequency is Drude's, unscreened. All electrons are taken to have one mean free path λ, which isn't calculated. Correlations that make electrons heavier are left out."], "caution": "The crystal's structure or ground state is in some doubt; see the notes after the results.", "structure": {"cell": {"a": 3.986, "b": 9.728, "c": 8.362}, "sites": [["Mg", "4c", 0, 0.0583, 0.25], ["Ir", "4c", 0, 0.7671, 0.25], ["In", "8f", 0, 0.3571, 0.0528]], "relaxed_in": "r²SCAN", "starting_structure": "a calculated one from the Alexandria database"}, "values": {"plasma_frequency_eV": 4.84, "rms_fermi_velocity_1e5_m_per_s": 7.11, "resistivity_times_mean_free_path_1e-16_ohm_m2": 15.7, "lowest_plasma_frequency_eV": 2.92, "highest_plasma_frequency_eV": 6.11, "resistivity_times_mean_free_path_along_best_axis_1e-16_ohm_m2": 10.0, "resistivity_times_mean_free_path_along_worst_axis_1e-16_ohm_m2": 37.7}, "ground_state": {"method": "r²SCAN", "program": "dft", "energy_above_hull_meV_per_atom": 17, "magnetic_order": "none"}, "notes_on_the_results": {"notes": ["The plasma frequency is 6.11 eV along c, 4.93 along a and 2.92 along b, with a root mean square of 4.84. On their own k-mesh, these sums have 0.36 states per eV and atom at the Fermi level.", "The resistivity times λ is 10.0 × 10⁻¹⁶ Ω m² along c, 15.5 along a and 37.7 along b, with a harmonic mean of 15.7.", "The remaining notes are on the crystal's structure and ground state.", "The crystal lies 17 meV per atom above another structure of this formula, one built by analogy with a form of MgRhIn₂, in space group Pnma."]}, "run_times": {"this_property": ["r²SCAN single point with band energies (8 atoms, 320 k-points, bands at 90 k-points): 21 s on 4 vCPUs (AMD EPYC).", "r²SCAN single point with band energies, 16 runs (8 atoms, 320 k-points): from 13 s (bands at 320 k-points) to 49 s (bands at 1,818 k-points) on 16 vCPUs (AMD EPYC), summing to 7.2 min.", "BoltzTraP2, band interpolation and Boltzmann transport, 4 runs (8 atoms): from 6 s (5 bands, 90 irreducible k-points) to 23 s (6 bands, 1,483 irreducible k-points) on 4 vCPUs (Intel Xeon), summing to 61 s.", "BoltzTraP2, band interpolation and Boltzmann transport, 2 runs (8 atoms, 6 bands): 66 s (3,985 irreducible k-points) and 7.8 min (10,906 irreducible k-points) on 32 vCPUs (Intel Xeon).", "Together these used 6.8 vCPU-hours."]}}